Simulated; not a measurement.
{"formula": "C11H13FN2O5", "space_group": "P-1", "property": "spin–orbit splittings at the band edges", "method": {"name": "r²SCAN with spin–orbit coupling", "program": "dft", "known_error": "In our tests on 11 semiconductors with no atom heavier than tellurium, r²SCAN's split-off energies were typically 5% under the measured ones (in Carrier and Wei, arXiv:cond-mat/0403409), while its gaps are usually too narrow, and its spin splittings have had only one test against measurement (Sakano et al., arXiv:1205.3005)."}, "notes": ["The bands, and so the gap, were made self-consistent with spin–orbit coupling, with no atom moved.", "The crystal has an inversion, which with time reversal keeps every level twofold, so no band's spins are split.", "Coordinates of k are in the reciprocal axes of the conventional cell.", "The remaining notes are on the crystal's structure and ground state.", "In a crystal of molecules, the gap in r²SCAN+rVV10 was typically 35 to 45% narrower than by G₀W₀ in our tests."], "structure": {"cell": {"a": 7.13, "b": 7.495, "c": 10.572, "alpha": 94.14, "beta": 94.2, "gamma": 102.59}, "sites": [["C", "2i", 0.0034, 0.2128, 0.23], ["C", "2i", 0.0331, 0.7583, 0.9948], ["C", "2i", 0.068, 0.1946, 0.1057], ["C", "2i", 0.1896, 0.662, 0.4158], ["C", "2i", 0.2601, 0.6606, 0.8631], ["C", "2i", 0.307, 0.6222, 0.3076], ["C", "2i", 0.3068, 0.6434, 0.0911], ["C", "2i", 0.3343, 0.2083, 0.6279], ["C", "2i", 0.4261, 0.9422, 0.2391], ["C", "2i", 0.4708, 0.7958, 0.1523], ["C", "2i", 0.4805, 0.7748, 0.2915], ["H", "2i", -0.0087, 0.7693, 0.0909], ["H", "2i", 0.0573, 0.5553, 0.4118], ["H", "2i", 0.1508, 0.795, 0.4082], ["H", "2i", 0.198, 0.1464, 0.0935], ["H", "2i", 0.2062, 0.6947, 0.6745], ["H", "2i", 0.2167, 0.1144, 0.6669], ["H", "2i", 0.2531, 0.1538, 0.4431], ["H", "2i", 0.2997, 0.3437, 0.6262], ["H", "2i", 0.279, 0.9583, 0.2415], ["H", "2i", 0.3547, 0.4941, 0.3191], ["H", "2i", 0.3645, 0.5264, 0.0582], ["H", "2i", 0.426, 0.743, 0.5319], ["H", "2i", 0.464, 0.9322, 0.7436], ["O", "2i", 0.0763, 0.1678, 0.3292], ["O", "2i", 0.1853, 0.6041, 0.1895], ["O", "2i", 0.2976, 0.659, 0.5337], ["O", "2i", 0.359, 0.1381, 0.5022], ["O", "2i", 0.4018, 0.5969, 0.8489], ["N", "2i", 0.1576, 0.7138, 0.764], ["N", "2i", 0.1933, 0.6889, 0.982], ["F", "2i", 0.3671, 0.1669, 0.9119]], "relaxed_in": "r²SCAN+rVV10", "starting_structure": "a measured one from the Crystallography Open Database"}, "values": {"r²SCAN_gap_without_the_coupling_eV": 3.55, "r²SCAN_gap_with_the_coupling_eV": 3.55, "valence_top_at": "zone-boundary point k = (0, 0.5, 0)", "conduction_bottom_at": "zone-boundary point k = (0.5, 0, 0)", "valence_spin_splitting_meV": 0, "valence_spin_splitting_coefficient_α_eV_Å": 0, "conduction_spin_splitting_meV": 0, "conduction_spin_splitting_coefficient_α_eV_Å": 0}, "ground_state": {"method": "r²SCAN+rVV10", "program": "dft", "energy_above_hull_meV_per_atom": 272, "magnetic_order": "none"}, "notes_on_the_results": {"notes": ["Without the coupling, neither edge is a threefold level that lies clear of the other bands, so no split-off energy is given."]}, "run_times": {"this_property": ["r²SCAN single point, 2 runs (64 atoms): 11 s (18 k-points) and 37 s (80 k-points) on 16 vCPUs (Intel Xeon).", "r²SCAN single point with band energies, 3 runs (64 atoms, 18 k-points): from 14 s (bands at 15 k-points) to 43 s (bands at 88 k-points) on 16 vCPUs (Intel Xeon), summing to 86 s.", "r²SCAN+SOC single point with band energies (64 atoms, 18 k-points, with a search for the band edges over many further k-points): 36 s on 16 vCPUs (Intel Xeon).", "Together these used 45 vCPU-minutes."]}}